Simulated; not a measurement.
{"formula": "ErAsSe", "space_group": "Pnma", "property": "plasma frequency and Fermi velocity", "method": {"name": "r²SCAN", "program": "Our DFT code and BoltzTraP2 26.3.1", "known_error": "In our tests on 28 metals, its plasma frequencies missed the measured ones by 13% in the median and were mostly too high, most of all in the magnets Fe and FeSn, at 1.7 and 2.6 times the measured."}, "notes": ["The remaining notes are on the crystal's structure and ground state.", "Er is calculated as trivalent, with its 4f electrons held in the core, so their moment and levels are left out. Its PAW file is pslibrary's, regenerated with an added f projector that was set by agreement with VASP."], "caution": "Some of these results are doubtful; see the notes after them.", "structure": {"cell": {"a": 17.328, "b": 3.862, "c": 3.896}, "sites": [["Er", "4c", 0.1397, 0.25, 0.2353], ["As", "4c", 0.0016, 0.25, 0.7154], ["Se", "4c", 0.3124, 0.25, 0.2376]], "relaxed_in": "r²SCAN", "starting_structure": "a calculated one from the Materials Project"}, "values": {"plasma_frequency_eV": null, "rms_fermi_velocity_1e5_m_per_s": null, "resistivity_times_mean_free_path_1e-16_ohm_m2": null}, "ground_state": {"method": "r²SCAN", "program": "our DFT code", "energy_above_hull_meV_per_atom": 0, "magnetic_order_without_4f_moments": "none"}, "notes_on_the_results": {"notes": ["The sums over the Fermi surface are at 300 K, without spin–orbit coupling. The plasma frequency is Drude's, unscreened. All electrons are taken to have one mean free path λ, which isn't calculated. Correlations that make electrons heavier are left out. The figures below failed a check, so they are only a guide, and aren't given as values.", "The plasma frequency is 0.76 eV along b, 0.47 along c and 0.14 along a, with a root mean square of 0.52. The root-mean-square velocity is 5.42 × 10⁵ m/s. On their own k-mesh, these sums have 0.008 states per eV and atom at the Fermi level.", "The resistivity times λ is 581 × 10⁻¹⁶ Ω m² along b, 1100 along c and 11000 along a, with a harmonic mean of 1100. A product of over 999 isn't given as a value, since it is only rough, and the k-mesh's noise can make it far too low.", "With under 0.02 states per eV and atom at the Fermi level the sums are unsure, since the k-meshes may miss or misjudge such small pockets of carriers. The valence and conduction bands overlap by next to nothing, if at all, so the number of carriers depends strongly on the temperature.", "These figures aren't settled: between the two densest k-meshes that were used, the lowest, the middle and the highest plasma frequency differ by 0.02, 0.04 and 0.08 eV, and their root mean square by 10%.", "A plasma frequency under 0.2 eV may be mostly the k-mesh's noise.", "These figures fail our check of the slopes at some points, where the interpolated ones are about 7% too shallow.", "The remaining notes are on the crystal's structure and ground state.", "The ground state's bands, in r²SCAN, touch or overlap only slightly, and that functional can close a real gap."]}, "run_times": {"this_property": ["Our DFT code, r²SCAN single point with band energies, 26 runs (12 atoms, 80 k-points): from 8 s (bands at 70 k-points) to 86 s (bands at 1,568 k-points) on 16 vCPUs (AMD EPYC), summing to 21 min.", "BoltzTraP2, band interpolation and Boltzmann transport, 5 runs (12 atoms): from 3 s (6 bands, 70 irreducible k-points) to 39 s (7 bands, 2,592 irreducible k-points) on 4 vCPUs (AMD EPYC), summing to 59 s.", "BoltzTraP2, band interpolation and Boltzmann transport, 2 runs (12 atoms, 7 bands): 3.2 min (6,900 irreducible k-points) and 21 min (14,112 irreducible k-points) on 32 vCPUs.", "Together these used 19 vCPU-hours."]}}